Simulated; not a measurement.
{"formula": "MgCo6Ge6", "space_group": "P6/mmm", "property": "Raman spectrum", "method": {"name": "harmonic modes at Γ, from force constants by perturbation theory in r²SCAN", "program": "The DFT code, with our own scripts for the modes and their symmetries", "known_error": "In our tests on 8 metals, half of 23 measured Raman lines were met within 2.1%, but three were 13 to 15% off; none of those crystals had an imaginary mode at Γ."}, "notes": ["Only a few kinds of bond are examined in naming a mode's motion, so it may also stretch others.", "The lines' areas aren't calculated.", "The k-points can move a metal's low modes far: in our tests a denser mesh raised one by half in one metal, and made a large imaginary one real in another.", "The remaining notes are on the crystal's structure and ground state.", "r²SCAN puts the magnetic metals Cr, Fe and Co too low in energy beside many of their compounds, so one that has been made can seem unstable, most of all where that element is among its competing phases."], "caution": "Some of these results are doubtful; see the notes after them.", "values": {"lines_allowed_by_symmetry": 8, "strongest_line_cm-1": null, "strongest_line_percent_of_area": null, "strongest_line_efficiency_1e-9_per_cm_per_sr": null, "total_efficiency_1e-9_per_cm_per_sr": null, "lines": [{"frequency_cm-1": 112, "symmetry": "E1g", "kinetic_energy_and_motion": "Co 66%, Ge 34%"}, {"frequency_cm-1": 121, "symmetry": "E2g", "kinetic_energy_and_motion": "Ge 57%, Co 43%; stretches Ge–Ge"}, {"frequency_cm-1": 149, "symmetry": "E1g", "kinetic_energy_and_motion": "Ge 66%, Co 34%; stretches Co–Ge"}, {"frequency_cm-1": 200, "symmetry": "E2g", "kinetic_energy_and_motion": "Ge 99%; stretches Ge–Ge"}, {"frequency_cm-1": 234, "symmetry": "A1g", "kinetic_energy_and_motion": "Co 90%; stretches Co–Ge"}, {"frequency_cm-1": 244, "symmetry": "E2g", "kinetic_energy_and_motion": "Co 56%, Ge 44%; stretches Co–Ge"}, {"frequency_cm-1": 275, "symmetry": "E1g", "kinetic_energy_and_motion": "Co 100%"}, {"frequency_cm-1": 293, "symmetry": "A1g", "kinetic_energy_and_motion": "Ge 90%; stretches Ge–Ge"}], "optical_modes_by_where_symmetry_allows_them": {"Raman": "2A1g + 3E1g + 3E2g", "infrared": "4A2u + 5E1u", "neither Raman nor infrared": "3B1g + B1u + B2g + B2u + E2u"}}, "structure": {"cell": {"a": 5.017, "c": 7.622}, "sites": [["Mg", "1a", 0, 0, 0], ["Co", "6i", 0.5, 0, 0.2502], ["Ge", "2c", "1/3", "2/3", 0], ["Ge", "2d", "1/3", "2/3", 0.5], ["Ge", "2e", 0, 0, 0.3373]], "relaxed_in": "r²SCAN", "starting_structure": "a measured one from the Crystallography Open Database"}, "ground_state": {"method": "r²SCAN", "program": "dft", "energy_above_hull_meV_per_atom": 50, "magnetic_order": "none"}, "notes_on_the_results": {"notes": ["In r²SCAN the crystal has no gap, so any laser would be in resonance.", "An imaginary frequency means that in r²SCAN the crystal would distort along that vibration. Moving the atoms along the vibration at 94i cm⁻¹ would lower the space group to P-31m.", "An imaginary mode, B2g at 94i cm⁻¹, isn't Raman-active, and so isn't among the lines.", "Its harmonic spectrum, by frozen waves, has a mode of 101i cm⁻¹ at A, so the crystal may distort at 0 K, and all of this is for the undistorted structure."]}, "run_times": {"this_property": ["r²SCAN DFPT Γ-point phonons with their ground state (13 atoms, 700 k-points): 75 min on 16 vCPUs (Intel Xeon)."]}}